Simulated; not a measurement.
{"formula": "TbV4Fe8", "space_group": "I4/mmm", "property": "Bader charges", "method": {"name": "r²SCAN, with Bader's analysis of the density", "program": "our DFT code", "known_error": "In our tests on ten compounds of lanthanides with 4f in the core, our DFT code's charge on the lanthanide was 0.03 to 0.08 e higher than VASP's, and no other element's differed by more."}, "notes": ["A Bader charge is not an oxidation state: in a salt it's usually smaller, and in an alloy it also counts how the atoms share the space.", "Our own script averages the atoms' charges, and gives any maximum of the density on a bond between two like atoms of a non-metal or metalloid to those atoms.", "Electrons between the atoms, as in an electride, count as an atom's unless the density has a maximum there.", "The remaining notes are on the crystal's structure and ground state.", "Tb is calculated as trivalent, with its 4f electrons held in the core, so their moment and levels are left out. Its PAW file is pslibrary's, regenerated with an added f projector that was set by agreement with VASP.", "r²SCAN puts the magnetic metals Cr, Fe and Co too low in energy beside many of their compounds, so one that has been made can seem unstable, most of all where that element is among its competing phases.", "r²SCAN can give a metal moments that are too large, or that the real one lacks, and can choose the wrong order."], "structure": {"cell": {"a": 8.618, "c": 4.745}, "sites": [["Tb", "2a", 0, 0, 0], ["V", "8i", 0.3581, 0, 0], ["Fe", "8f", 0.25, 0.25, 0.25], ["Fe", "8j", 0.2727, 0.5, 0]], "relaxed_in": "r²SCAN", "starting_structure": "a calculated one from the Materials Project"}, "values": {"mean_charges_e": {"Tb": 1.48, "V": 0.66, "Fe": -0.52}, "mean_basin_volumes_Å3": {"Tb": 16.2, "V": 11.6, "Fe": 14.2}}, "ground_state": {"method": "r²SCAN", "program": "our DFT code", "energy_above_hull_meV_per_atom": 76, "magnetic_order_without_4f_moments": "ferrimagnetic"}, "run_times": {"this_property": ["Our DFT code, r²SCAN single point with Bader charges (13 atoms, 648 k-points, spin-polarised): 43 s on 16 vCPUs (AMD EPYC)."]}}